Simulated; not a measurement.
{"formula": "Fr4USe4", "space_group": "I-42m", "property": "band gap", "method": {"name": "HSE06, without phonons or spin–orbit coupling", "program": "dft", "known_error": "We have no test on such magnets, and in our tests on four magnetic dioxides of actinides HSE06 missed the measured gap by 0.3 eV on average."}, "notes": ["The least direct gap is taken within one spin.", "HSE06's band edges were sought on its k-mesh, at points where the ground state's bands lie at or near their edges, and where its own levels pointed to a narrower gap. So a place that symmetry doesn't fix is usually taken from those bands, and is only rough.", "Spin–orbit coupling, which is left out, splits a partly filled f shell, and may change this gap markedly.", "Coordinates of k are in the reciprocal axes of the conventional cell.", "The remaining notes are on the crystal's structure and ground state.", "Nearly all the compounds of Fr from which the hull is built are copies of like elements' compounds, so a missing competing phase is likelier than usual.", "A partly filled 5f shell has several states in r²SCAN, and a calculation can end in one that is up to 0.1 eV per atom above the lowest, with another gap and another ranking of the magnetic orders.", "The ground state's moments on uranium are the spins alone, without the orbital moments that spin–orbit coupling brings. The real moments on uranium, and their order, may be quite different, or they may vanish.", "r²SCAN puts the filled 5f levels of uranium too high and the empty ones too low, so the real gap may be much wider than r²SCAN's.", "r²SCAN+rVV10 can choose the wrong magnetic order, or give one to a crystal that really has none."], "caution": "The crystal's structure or ground state is in some doubt; see the notes after the results.", "values": {"band_gap_eV": 2.84, "gap_type": "indirect", "valence_top_at": "zone-boundary point k = (0, 0, 1)", "conduction_bottom_at": "near k = (0.25, 0.25, 0.5)", "least_direct_gap_eV": 2.9, "least_direct_gap_at": "zone-boundary point k = (0, 0, 1)", "band_gap_with_spin_orbit_eV": null}, "structure": {"cell": {"a": 7.451, "c": 14.818}, "sites": [["Fr", "8i", 0.1953, 0.1953, 0.3559], ["U", "2a", 0, 0, 0], ["Se", "8i", 0.205, 0.205, 0.1081]], "relaxed_in": "r²SCAN+rVV10", "starting_structure": "a guess, made by putting other elements into another crystal's structure, with its cell estimated from like compounds, by learned potentials and a fit to DFT's volumes"}, "ground_state": {"method": "r²SCAN+rVV10", "program": "dft", "energy_above_hull_meV_per_atom": 48, "band_gap_eV": 0.95, "band_gap_with_spin_orbit_eV": 0.8, "magnetic_order": "ferromagnetic", "kind_of_order_is_decided_in_this_method": false}, "notes_on_the_results": {"notes": ["Both edges belong to the majority spin.", "HSE06 with spin–orbit coupling isn't set up here for magnets. The change that the coupling makes in r²SCAN+rVV10 would leave a gap of 2.69 eV, but what it does to this partly filled shell there needn't hold in HSE06.", "The remaining notes are on the crystal's structure and ground state.", "The magnetic order is undecided, since the lowest states are too close to rank with confidence."]}, "run_times": {"this_property": ["HSE06 single point with band energies, 2 runs (9 atoms, 16 k-points, bands at 3 k-points, spin-polarised): 4.7 to 8.1 min each on 32 vCPUs (Intel Xeon).", "PBEsol+U single point, 2 runs (9 atoms, 9 k-points, spin-polarised): 28 to 79 s each on 4 vCPUs (Intel Xeon).", "PBEsol+U search for the lowest filling of the orbitals (9 atoms, 9 k-points, spin-polarised, light settings): 4.3 min on 4 vCPUs (Intel Xeon).", "Together these used 7.2 vCPU-hours."]}}